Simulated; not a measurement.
{"formula": "Am2O2Se", "space_group": "P-3m1", "property": "relaxed structure and formation energy", "method": {"name": "r²SCAN", "program": "dft", "known_error": "On compounds of Pa to Cm in our tests, with or without rVV10, it missed over 50 measured formation enthalpies by 0.07 to 0.08 eV per atom and 147 volumes by 2.2% on average."}, "notes": ["DFT took every step of the relaxation. No distortion of lower symmetry was looked for, except any that an order of spins or orbitals brings, so the crystal may be unstable against one.", "The values with spin–orbit coupling rest on a further run, with no atom moved and the spins started along c. All the others leave it out. With Pa to Cm we haven't tested the coupling's effect on the formation energy against measurement, and it can differ much between functionals and between programs.", "The hull is built from a list of measured and predicted phases of these elements, in the same method. Most of those were relaxed by a learned potential and then loosely by DFT, which in a few left the potential's cell as it was.", "In our tests the cohesive energies of Th to Cm missed by up to 1 eV per atom.", "The density takes Am's mass number as 243.", "The states at the Fermi level are averaged over about 0.1 eV.", "Nearly all the compounds of Am from which the hull is built are copies of like elements' compounds, so a missing competing phase is likelier than usual.", "A partly filled 5f shell has several states in r²SCAN, and a calculation can end in one that is up to 0.1 eV per atom above the lowest, with another gap and another ranking of the magnetic orders. In our tests against measurement, r²SCAN bound trivalent americium too weakly, by about 0.8 eV for each Am atom, and tetravalent by 0.4. So it can make americium divalent where it really isn't.", "The moments on americium are the spins alone, without the orbital moment. In trivalent americium, the usual kind, the orbital moment cancels the spin, so americium may really have no moment.", "Americium has no stable isotope, so this crystal is radioactive.", "r²SCAN can give a metal moments that are too large, or that the real one lacks, and can choose the wrong order."], "caution": "Some of these results are doubtful; see the notes after them.", "values": {"formation_energy_eV_per_atom": -2.859, "energy_above_hull_meV_per_atom": 0, "cohesive_energy_eV_per_atom": 5.42, "band_gap_eV": 0.0, "states_at_fermi_level_per_eV_per_atom": 0.56, "unenhanced_sommerfeld_coefficient_mJ_per_K2_per_mol_of_atoms": 1.31, "density_g_per_cm3": 10.56, "volume_Å3_per_atom": 18.79, "magnetic_order": "ferromagnetic", "kind_of_order_is_decided_in_this_method": true, "net_moment_μB_per_formula_unit": 12.0, "formation_energy_with_spin_orbit_eV_per_atom": -2.919, "band_gap_with_spin_orbit_eV": 0.0, "states_at_fermi_level_with_spin_orbit_per_eV_per_atom": 1.09, "dimensions_of_bonding": 3, "is_polar": false, "nearest_neighbours_Å": {"Am–O": 2.33, "Am–Se": 3.03}, "neighbours": {"Am": "4 O (1 at 2.33 and 3 at 2.36 Å) and 3 Se at 3.03 Å", "O": "4 Am (1 at 2.33 and 3 at 2.36 Å)", "Se": "6 Am at 3.03 Å"}, "shortest_distances_of_other_pairs_Å": {"Am–Am": 3.73}, "lowest_mixture_of_other_formulas": [{"formula": "Am2O3", "space_group": "Ia-3", "share_of_atoms": 0.5, "formation_energy_eV_per_atom": -3.215}, {"formula": "Am2OSe2", "space_group": "Pnma", "share_of_atoms": 0.5, "formation_energy_eV_per_atom": -2.338, "structure_is_by_analogy": true}], "energy_above_that_mixture_meV_per_atom": -83}, "structure": {"cell": {"a": 3.947, "c": 6.961}, "sites": [["Am", "2d", "1/3", "2/3", 0.2878], ["O", "2d", "1/3", "2/3", 0.623], ["Se", "1a", 0, 0, 0]], "relaxed_in": "r²SCAN", "before_relaxation": {"source": "a guess, made by putting other elements into another crystal's structure, with its cell estimated from like compounds, by learned potentials and a fit to DFT's volumes", "space_group": "P-3m1", "cell": {"a": 3.904, "c": 7.059}, "sites": [["Am", "2d", "1/3", "2/3", 0.2937], ["O", "2d", "1/3", "2/3", 0.6249], ["Se", "1a", 0, 0, 0]]}}, "notes_on_the_results": {"notes": ["One compound that might be among its lowest competing phases, Am₁₀OSe₁₄ (structure by analogy, space group I4_1/acd, with 100 atoms in its primitive cell), went uncalculated, so the energy above the hull may be too low.", "Through its 4 O and 3 Se, Am shares edges with 12 Am, and corners with 3 Am.", "The formation energy is relative to distorted double hcp Am (antiferromagnetic in r²SCAN, unlike the real metal), O₂ molecules and trigonal Se.", "Another structure of this formula, one built by analogy with a form of Eu₂O₂Se, in space group I4/mmm, lies 38 meV per atom above the crystal.", "The relaxed crystal is itself among the listed phases, one built by analogy with a form of Eu₂O₂Se.", "r²SCAN puts the filled 5f levels of americium too high and the empty ones too low, which can close a gap, and then makes its magnetic order unreliable. Such salts are usually insulators, so the real crystal may well have a gap.", "Spin–orbit coupling's change in the states at the Fermi level is so large that it may come from a sharp peak in the density of states, and is then unreliable."]}, "run_times": {"relaxation_and_ground_state": ["r²SCAN single point, 11 runs (spin-polarised): from 6 s (5 atoms, 144 k-points) to 39 s (5 atoms, 1,352 k-points) on 4 vCPUs (AMD EPYC), summing to 2.8 min.", "r²SCAN single point, 6 runs (spin-polarised): from 11 s (10 atoms, 288 k-points, light settings) to 39 s (20 atoms, 144 k-points, light settings) on 16 vCPUs, summing to 2.2 min.", "r²SCAN relaxation, 2 runs (spin-polarised): 30 s (5 atoms, 450 k-points, 7 steps) and 60 s (10 atoms, 225 k-points, 5 steps) on 16 vCPUs.", "r²SCAN single point with band energies (5 atoms, 1,352 k-points, bands at 320 k-points, spin-polarised): 17 s on 16 vCPUs (AMD EPYC).", "r²SCAN single point with band energies (5 atoms, 1,352 k-points, bands at 8 k-points, spin-polarised): 41 s on 4 vCPUs (AMD EPYC).", "r²SCAN single point with density of states (5 atoms, 243 k-points, 1,944-point k-mesh for the density of states, spin-polarised): 17 s on 4 vCPUs (AMD EPYC).", "r²SCAN+SOC single point with density of states (5 atoms, 243 k-points, 1,944-point k-mesh for the density of states): 29 s on 16 vCPUs (AMD EPYC).", "Together these used 87 vCPU-minutes."]}}